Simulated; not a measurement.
{"formula": "HfRhCuGa", "space_group": "F-43m", "property": "orbital make-up of the electronic states", "method": {"name": "r²SCAN, with Löwdin's projections of the states", "program": "our DFT code", "known_error": "In our tests on 61 crystals, our DFT code and VASP agreed within 0.05 eV on a centre and 1 point on a share nine times in ten, but another choice of orbitals often changes a share by 10 to 60% of itself, and typically moves a centre by 0.1 eV, or by 0.3 for an early metal's d and 0.7 for a metal's p."}, "notes": ["Our DFT code projects the states on free atoms' orbitals, made orthogonal by Löwdin's method, and our own script averages over energy, so counts and shares are approximate.", "A shell's centre is the mean energy of the middle 80% of its filled states, over all its element's atoms, and its marks are the means around their 10% and 90% points. Its count includes its share of the bonds, so a formally empty shell has one too.", "Energies are from the Fermi level, and states are counted down to −12 eV, or −17 for Hf 5d, Ga 4s and Ga 4p. A shell may have gaps between its marks, so its centre is a mean and needn't be a level. Weight in a distant band can pull a mark far out, and the centre too.", "Densities of states are of both spins, and are converged to about 5%, except beside narrow peaks and in dips. Those at the Fermi level are averaged over about 0.1 eV, so beside a steep edge they take in its tail.", "The rest of the states lies in shells that aren't named, such as most elements' outer s, or in no orbital, as between the atoms. Most metals' empty p shells aren't projected on, so their neighbours' counts and shares take in part of that weight.", "These states are calculated without spin–orbit coupling, which would split Hf 5d."], "structure": {"cell": {"a": 6.226}, "sites": [["Hf", "4a", 0, 0, 0], ["Rh", "4c", 0.25, 0.25, 0.25], ["Cu", "4d", 0.75, 0.75, 0.75], ["Ga", "4b", 0.5, 0.5, 0.5]], "relaxed_in": "r²SCAN", "starting_structure": "a calculated one from the Open Quantum Materials Database"}, "values": {"filled_shells": {"Hf 5d": {"electrons_per_atom": 3.0, "centre_eV": -2.96, "lower_mark_eV": -6.3, "upper_mark_eV": -0.4}, "Rh 4d": {"electrons_per_atom": 8.3, "centre_eV": -2.91, "lower_mark_eV": -4.7, "upper_mark_eV": -1.3}, "Cu 3d": {"electrons_per_atom": 9.7, "centre_eV": -3.62, "lower_mark_eV": -4.4, "upper_mark_eV": -2.4}, "Ga 4s": {"electrons_per_atom": 1.1, "centre_eV": -7.36, "lower_mark_eV": -9.0, "upper_mark_eV": -2.5}, "Ga 4p": {"electrons_per_atom": 2.6, "centre_eV": -3.43, "lower_mark_eV": -6.0, "upper_mark_eV": -0.5}}, "states_at_the_fermi_level_per_eV_per_atom": 0.54, "mean_states_per_eV_per_atom_in_ranges_from_the_fermi_level": {"−1.5 to 0 eV": 0.53, "−0.3 to 0 eV": 0.56, "0 to 0.3 eV": 0.56, "0 to 1.5 eV": 0.3}, "shares_at_the_fermi_level_percent": {"Hf 5d": 41, "Rh 4d": 21, "Ga 4p": 19, "Cu 3d": 10, "Ga 4s": 1, "the rest": 7}, "states_at_the_fermi_level_per_eV_per_atom_of_its_element": {"Hf 5d": 0.89, "Rh 4d": 0.45, "Cu 3d": 0.22, "Ga 4s": 0.029, "Ga 4p": 0.41}}, "ground_state": {"method": "r²SCAN", "program": "our DFT code", "energy_above_hull_meV_per_atom": 97, "magnetic_order": "none"}, "notes_on_the_results": {"notes": ["Within 1.5 eV of the Fermi level the density of states, per eV and atom and averaged over about 0.1 eV, is highest (0.73) at −1.05 eV. It stays above half of that from −1.28 to +0.42 eV. Within 1.5 eV of the Fermi level it is lowest (0.14) at +0.70 eV."]}, "run_times": {"this_property": ["Our DFT code, r²SCAN single point with density of states (4 atoms, 10×10×10 k-mesh, 18×18×18 k-mesh for the density of states): 21 s on 4 vCPUs (AMD EPYC)."]}}